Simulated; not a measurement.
{"formula": "Sr2CrO4", "space_group": "P2_1/m", "property": "magnetic ground state among collinear orders", "method": {"name": "r²SCAN+U (U = 1 eV on Cr)", "program": "dft", "known_error": "On oxides and halides with a U in our tests, it told rightly whether a magnet has a net moment or is an antiferromagnet in 158 of 184, missed measured ordered moments by 0.3 μB on average, and gave an order to 10 of 11 that really have none. Its competing phases and elements may have used any of our builds. Put on one zero, their energies agreed within 0.13 meV per atom in nine of ten, but about one magnetic run in fifty ended in another state."}, "notes": ["The moments are spins alone, and a site's is that within a sphere whose radius is about 0.4 of its atom's shortest bond.", "In our tests on oxides, the gap in r²SCAN with a U missed measured ones by 0.5 eV on average, and was about as often too wide as too narrow."], "caution": "Some of these results are doubtful; see the notes after them.", "structure": {"cell": {"a": 5.366, "b": 5.804, "c": 7.083, "beta": 105.97}, "sites": [["Sr", "2e", 0.1122, 0.25, 0.1123], ["Sr", "2e", 0.8003, 0.25, 0.5047], ["Cr", "2e", 0.3774, 0.25, 0.738], ["O", "2e", 0.31, 0.25, 0.4726], ["O", "2e", 0.7141, 0.25, 0.8301], ["O", "4f", 0.1942, 0.0135, 0.7806]], "relaxed_in": "r²SCAN+U (U = 1 eV on Cr)", "starting_structure": "a calculated one from the Alexandria database"}, "values": {"magnetic_order": "antiferromagnetic", "kind_of_order_is_decided_in_this_method": false, "net_moment_μB_per_formula_unit": 0.0, "site_moments_μB": {"Cr": [1.49, -1.49]}, "list_of_orders": [{"order": "spins opposed in none of the Cr–Cr pairs at 4.61 Å, all at 4.89 Å, half at 5.36 Å and all at 7.08 Å", "energy_meV_per_magnetic_atom": -0.4}, {"order": "the ground state's order (spins opposed in all of the Cr–Cr pairs at 4.61 Å, all at 4.89 Å, half at 5.36 Å and none at 7.08 Å)", "energy_meV_per_magnetic_atom": -0.3}, {"order": "spins opposed in half of the Cr–Cr pairs at 4.61 Å, half at 4.89 Å, 1/4 at 5.36 Å and all at 7.08 Å", "energy_meV_per_magnetic_atom": -0.2}, {"order": "spins opposed in half of the Cr–Cr pairs at 4.61 Å, half at 4.89 Å, 1/4 at 5.36 Å and none at 7.08 Å", "energy_meV_per_magnetic_atom": -0.2}, {"order": "parallel spins", "energy_meV_per_magnetic_atom": 0}]}, "ground_state": {"method": "r²SCAN+U", "program": "dft", "energy_above_hull_meV_per_atom": 86}, "notes_on_the_results": {"notes": ["By their coarse meshes of k-points, the list's energies can be several meV off.", "The lowest orders that were compared lie within 1 meV per magnetic atom of each other, so in this method the crystal would order only below about 10 K, if at all, unless other pairs of spins couple more strongly.", "The crystal lies 86 meV per atom above another structure of this formula, a measured one (COD 1539958) in space group Pna2_1.", "The magnetic order is undecided, since the lowest states are too close to rank with confidence. One of them has a net moment of 2.0 μB per formula unit, and the values are for another. Spins are opposed in all of the Cr–Cr pairs at 4.61 Å and in all at 4.89 Å. The spins form alternating (001) layers, 3.2 to 3.6 Å apart.", "This is the lowest state found from 14 collinear starts. The list's distances and energies, per Cr, are from rougher runs with fewer k-points, on the structure relaxed from parallel spins. With the full k-points, and relaxed only where that promised a gain, this state lies 0.3 meV per Cr below parallel spins. Relaxing this order promised next to no gain, so its structure is the one to which the parallel start relaxed. The order that is lowest in the list has no final run to set against this one, so the pattern of the opposed spins is in doubt. The gap depends on the order: in r²SCAN+U and on the same k-points, another state, with a net moment of 2.0 μB per formula unit, has a gap that is 0.18 eV narrower. In the rougher runs, an opposed order at +1.4 meV per Cr has a gap in r²SCAN+U that is 0.31 eV wider than parallel spins'. The list leaves out further states, from +0.1 up.", "The electrons with a U may settle in several states, and this is the lowest that a search found in this cell."]}}